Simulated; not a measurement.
{"formula": "MnPt15Zn4", "space_group": "P4/mmm", "property": "orbital make-up of the electronic states", "method": {"name": "r²SCAN, with Löwdin's projections of the states", "program": "our DFT code", "known_error": "In our tests on 61 crystals, our DFT code and VASP agreed within 0.05 eV on a centre and 1 point on a share nine times in ten, but another choice of orbitals often changes a share by 10 to 60% of itself, and typically moves a centre by 0.1 eV, or by 0.3 for an early metal's d and 0.7 for a metal's p."}, "notes": ["Our DFT code projects the states on free atoms' orbitals, made orthogonal by Löwdin's method, and our own script averages over energy, so counts and shares are approximate.", "A shell's centre is the mean energy of the middle 80% of its filled states, over all its element's atoms, and its marks are the means around their 10% and 90% points. Its count includes its share of the bonds, so a formally empty shell has one too.", "In our tests against measurement (in arXiv:1505.05245 and arXiv:2007.11150), r²SCAN put the d states of Zn and Cd 1.6 to 3.2 eV too high.", "Energies are from the Fermi level, and states are counted down to −12 eV, or −17 for Zn 3d. A shell may have gaps between its marks, so its centre is a mean and needn't be a level. Weight in a distant band can pull a mark far out, and the centre too.", "Densities of states are of both spins, and are converged to about 5%, except beside narrow peaks and in dips. Those at the Fermi level are averaged over about 0.1 eV, so beside a steep edge they take in its tail.", "The rest of the states lies in shells that aren't named, such as most elements' outer s, or in no orbital, as between the atoms. Most metals' empty p shells aren't projected on, so their neighbours' counts and shares take in part of that weight.", "These states are calculated without spin–orbit coupling, which would split Pt 5d.", "The remaining notes are on the crystal's structure and ground state.", "r²SCAN can give a metal moments that are too large, or that the real one lacks, and can choose the wrong order."], "caution": "The crystal's structure or ground state is in some doubt; see the notes after the results.", "structure": {"cell": {"a": 3.9, "c": 19.466}, "sites": [["Mn", "1a", 0, 0, 0], ["Pt", "1c", 0.5, 0.5, 0], ["Pt", "2e", 0, 0.5, 0.5], ["Pt", "2h", 0.5, 0.5, 0.2001], ["Pt", "2h", 0.5, 0.5, 0.4], ["Pt", "4i", 0, 0.5, 0.1003], ["Pt", "4i", 0, 0.5, 0.3002], ["Zn", "2g", 0, 0, 0.2011], ["Zn", "2g", 0, 0, 0.4002]], "relaxed_in": "r²SCAN", "starting_structure": "a calculated one from the Alexandria database"}, "values": {"filled_shells": {"Mn 3d": {"electrons_per_atom": 5.5, "centre_eV": -2.9, "lower_mark_eV": -5.3, "upper_mark_eV": -0.9}, "Pt 5d": {"electrons_per_atom": 9.0, "centre_eV": -3.39, "lower_mark_eV": -6.0, "upper_mark_eV": -1.0}, "Zn 3d": {"electrons_per_atom": 10.0, "centre_eV": -7.14, "lower_mark_eV": -7.5, "upper_mark_eV": -5.8}}, "states_at_the_fermi_level_per_eV_per_atom": 0.8, "mean_states_per_eV_per_atom_in_ranges_from_the_fermi_level": {"−1.5 to 0 eV": 0.96, "−0.3 to 0 eV": 0.75, "0 to 0.3 eV": 0.79, "0 to 1.5 eV": 0.35}, "shares_at_the_fermi_level_percent": {"Pt 5d": 78, "Mn 3d": 2, "the rest": 20}, "states_at_the_fermi_level_per_eV_per_atom_of_its_element": {"Mn 3d": 0.27, "Pt 5d": 0.83, "Zn 3d": 0.017}}, "ground_state": {"method": "r²SCAN", "program": "our DFT code", "energy_above_hull_meV_per_atom": 0, "magnetic_order": "ferromagnetic", "kind_of_order_is_decided_in_this_method": false}, "notes_on_the_results": {"notes": ["Within 1.5 eV of the Fermi level the density of states, per eV and atom and averaged over about 0.1 eV, is highest (1.57) at the lower end of that range. Within 1.5 eV of the Fermi level it is lowest (0.085) at the upper end of that range.", "The remaining notes are on the crystal's structure and ground state.", "The magnetic order is undecided, since the lowest states are too close to rank with confidence."]}, "run_times": {"this_property": ["Our DFT code, r²SCAN single point with density of states, 2 runs (20 atoms, 1,156-point k-mesh for the density of states, spin-polarised): 2.0 min (243 k-points) and 2.9 min (588 k-points) on 16 vCPUs (AMD EPYC)."]}}